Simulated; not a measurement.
{"formula": "MgCu2", "space_group": "Fd-3m", "property": "the thermal expansion, the Grüneisen parameter, and the volume and bulk modulus when warm", "method": {"name": "quasi-harmonic phonons, starting from the crystal as relaxed in r²SCAN", "program": "The DFT code; the learned potential PET-OMAD; the learned potential PET-MAD; the learned potential PET-OMat", "settings": {"functional": "PBEsol", "axes": false}, "run_in": "PBEsol", "by_quantity": ["bulk modulus: PBEsol, Reuss's bound at 300 K, on the crystal relaxed again in that", "Grüneisen parameter, linear thermal expansion: PBEsol, quasi-harmonic to first order, at 300 K, on the crystal relaxed again in that", "heat capacity: PBEsol, quasi-harmonic to first order, at constant pressure, with the electrons' part, if any, at 300 K, on the crystal relaxed again in that", "mean linear thermal expansion: PBEsol, quasi-harmonic to first order, on the crystal relaxed again in that"], "in_general": "Phonons at a few wavevectors are calculated with the crystal pulled and pushed, after relaxing it in the chosen functional. Grüneisen's relation gives the expansion, at the volume of 0 K. Further anharmonicity and magnetic disorder are left out. For 50 simple crystals at 300 K, PBEsol and r²SCAN were typically 5–10% off measurement, and one time in ten a quarter off (Adachi, 2009; Corruccini and Gniewek, 1961; others). The DFT code gives the forces and stresses. Our own scripts take the compliance and the phonons by finite differences, and sum over the modes. Learned potentials, on structures that they relaxed, usually guide the choice of wavevectors and swelling.", "caveats": ["Learned potentials only chose its wavevectors and screened its stability.", "Here the full approximation takes each frequency as a straight line in the strain. In our test on seven cubic crystals, a fifth to a third of its rise over the first-order value came from that simplification.", "This first-order formula was chosen here over the full quasi-harmonic one because it matched measured expansions better, and this crystal may have been among those compared."]}, "values": {"mean_linear_thermal_expansion_at_300_K_by_PBEsol_in_10⁻⁶/K": 15.7, "mean_linear_thermal_expansion_from_300_to_1000_K_by_PBEsol_in_10⁻⁶/K": 16.5, "mean_Grüneisen_parameter_at_300_K_by_PBEsol": 1.71, "thermal_pressure_coefficient_at_300_K_by_PBEsol_in_MPa/K": 4.82, "Reuss_bulk_modulus_at_300_K_by_PBEsol_in_GPa": "98.6 (and 105.1 at 0 K without vibrations)", "heat_capacity_at_constant_pressure_at_300_K_by_PBEsol_in_J/(K·mol_of_atoms)": 24.2, "volume_at_300_K_with_vibrations_by_PBEsol_in_Å³_per_atom": "14.12 (and 13.89 without them)", "mean_linear_thermal_expansion_at_300_K_in_the_full_quasi-harmonic_approximation_by_PBEsol_in_10⁻⁶/K": 17.0, "share_of_the_positive_part_of_the_expansion_at_300_K_that_modes_with_a_negative_Grüneisen_parameter_cancel_by_PBEsol_in_%": 0}, "structure": {"origin_choice": 2, "cell": {"a": 6.957}, "sites": [["Mg", "8a", 0.125, 0.125, 0.125], ["Cu", "16d", 0.5, 0.5, 0.5]], "relaxed_in": "r²SCAN", "starting_structure": "a measured one from the Crystallography Open Database"}, "notes_on_the_results": {"notes": ["Thermal expansion, quasi-harmonic to first order, in the DFT code with PBEsol, after relaxing the crystal again in that method, to 13.89 Å³ per atom. The phonons are frozen waves at 2 special wavevectors, in supercells of up to 12 atoms, with the crystal pulled and pushed by up to 0.8%. The wavevectors were chosen by the learned potentials PET-OMAD and PET-MAD, which give 17.5 and 19.3 × 10⁻⁶/K for the mean coefficient, on structures that the potentials relaxed and DFT didn't. In our tests such a set typically missed a denser one's mean coefficient by 1%, and one time in ten by 4%.", "At 300 K the mean linear coefficient is 15.7 × 10⁻⁶/K. The mean coefficient is 9.7 at 100 K, 14.4 at 200 K, 16.2 at 400 K, 16.4 at 500 K, 16.6 at 700 K and 16.8 at 1000 K, and averages 16.5 from 300 to 1000 K. By 1300 K its mean length has changed by over 1.7%, beyond which this first-order theory isn't trusted. At face value, and if the crystal stays solid, it gives 16.9 at 1300 K. The modes and the stiffness are kept as at 0 K, so a real crystal's coefficient usually rises further when hot.", "At 300 K the coefficient is the mean Grüneisen parameter, 1.71, times the heat capacity, 2.81 J/(K cm³), over three times the bulk modulus, 102.4 GPa by Reuss's bound, all at the volume that zero-point motion gives at 0 K. The first two multiply to the thermal pressure coefficient, by which the pressure rises at fixed volume: 4.82 MPa/K. The full quasi-harmonic approximation, which lets the crystal soften as it swells, gives 17.0 × 10⁻⁶/K, which is no surer. Here the full approximation takes each frequency as a straight line in the strain. In our test on seven cubic crystals, a fifth to a third of its rise over the first-order value came from that simplification.", "The lowest third of the modes, at 113 cm⁻¹ on average and with 95% of their kinetic energy on Cu, have a Grüneisen parameter of 1.28, and add 4.0 × 10⁻⁶/K to the mean coefficient. For the middle third (171 cm⁻¹, 62% on Cu) those are 2.02 and 6.1, and for the highest (244 cm⁻¹, 56% on Mg) 1.90 and 5.5. In our test, a finer set of wavevectors typically moved such a parameter by under 0.1, but by up to 0.4, and a frequency by up to 6%. No mode at these wavevectors has a negative Grüneisen parameter.", "Zero-point motion changes the static crystal's volume by +0.66%, and warming to 300 K by a further +0.95%, which makes 14.12 Å³ per atom. That takes the bulk modulus from the static crystal's 105.1 GPa to 98.6. The heat capacity at 300 K is 23.7 J/(K·mol of atoms) at constant volume, and 24.2 at constant pressure. Of each, 0.3 is the electrons'.", "The calculated modes' frequencies follow, in cm⁻¹ at the volume of 0 K, with each one's Grüneisen parameter under an even pressure in brackets. At L, which stands for 50.0% of the zone: 2 × 75 (1.03), 108 (0.36), 2 × 119 (1.55), 2 × 151 (1.78), 154 (1.97), 2 × 174 (2.25), 182 (1.89), 2 × 202 (2.03), 218 (2.09), 235 (1.80), 2 × 256 (1.73), 287 (2.18). At X, which stands for 50.0% of the zone: 2 × 87 (0.67), 2 × 134 (1.65), 2 × 134 (1.75), 2 × 156 (1.85), 2 × 158 (2.11), 2 × 191 (2.11), 2 × 215 (1.83), 2 × 261 (1.69), 2 × 262 (2.12).", "In DFT the crystal is stable at the wavevectors that were calculated, near the volume that zero-point motion gives it, and hasn't been tested elsewhere. The electrons are smeared by 0.25 eV, which can hide an instability that comes from states near the Fermi level. The crystal is stable throughout the zone in the learned potentials PET-OMAD, PET-MAD and PET-OMat, on structures that the potentials relaxed and DFT didn't. Left out are defects, melting and other changes of phase, and any anharmonicity beyond the modes' shift with strain."], "on_the_method": {"caveats": ["The wavevectors were chosen by the learned potentials PET-OMAD and PET-MAD, which give 17.5 and 19.3 × 10⁻⁶/K for the mean coefficient, on structures that the potentials relaxed and DFT didn't. In our tests such a set typically missed a denser one's mean coefficient by 1%, and one time in ten by 4%.", "For the middle third (171 cm⁻¹, 62% on Cu) those are 2.02 and 6.1, and for the highest (244 cm⁻¹, 56% on Mg) 1.90 and 5.5. In our test, a finer set of wavevectors typically moved such a parameter by under 0.1, but by up to 0.4, and a frequency by up to 6%."]}}, "run_times": {"this_calculation": ["PBEsol single point, 18 runs: from 2 s (6 atoms, 5×5×5 k-mesh) to 62 s (12 atoms, 168 k-points) on 4 vCPUs (AMD EPYC), summing to 9.6 min.", "PBEsol relaxation (6 atoms, 432 k-points, 4 steps): 6 s on 4 vCPUs (AMD EPYC).", "The learned potential PET-OMAD, relaxation, and quasi-harmonic phonons in supercells (6-atom unit cell): 49 s on 4 vCPUs (AMD EPYC).", "The learned potential PET-MAD, relaxation, and quasi-harmonic phonons in supercells (6-atom unit cell): 59 s on 4 vCPUs (AMD EPYC).", "The learned potential PET-OMat, relaxation, and quasi-harmonic phonons in supercells (6-atom unit cell): 47 s on 4 vCPUs (AMD EPYC).", "Together these used 49 vCPU-minutes."]}}